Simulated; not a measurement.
{"formula": "Ca2SnS4", "space_group": "Pnma", "property": "electric field gradients and quadrupole couplings", "method": {"name": "r²SCAN+rVV10", "program": "dft", "known_error": "In our tests on 74 crystals, 83 quadrupole couplings of various elements lay typically 10% from the measured ones, and within 25% four times in five, though small ones can be far off."}, "notes": ["The gradients are for atoms at rest. Vzz is the tensor's principal value of largest size. A coupling is the size of eQVzz/h, for the isotope's tabulated quadrupole moment Q (Stone, IAEA, INDC(NDS)-0833, 2021). A site's number counts its element's sites in the structure's order.", "Spin–orbit coupling is left out, which can move the gradients at and beside Sn. In our tests it moved some heavy elements' by next to nothing, and Bi's in Bi₂Se₃ by over half.", "The remaining notes are on the crystal's structure and ground state.", "The gap in r²SCAN+rVV10 is typically 20 to 30% too narrow, by our tests."], "caution": "Some of these results are doubtful; see the notes after them.", "structure": {"cell": {"a": 13.865, "b": 8.154, "c": 6.542}, "sites": [["Ca", "4a", 0, 0, 0], ["Ca", "4c", 0.2284, 0.25, 0.4909], ["Sn", "4c", 0.4071, 0.25, 0.915], ["S", "4c", 0.0653, 0.25, 0.7393], ["S", "4c", 0.407, 0.25, 0.2766], ["S", "8d", 0.1695, 0.5212, 0.2484]], "relaxed_in": "r²SCAN+rVV10", "starting_structure": "a calculated one from the Materials Project"}, "values": {"sites": {"Ca1": {"Vzz_1e21_V_per_m2": 0.81, "asymmetry": 0.98, "isotope": "43Ca", "quadrupole_coupling_size_MHz": 0.795, "highest_NQR_line_MHz": 0.153}, "Ca2": {"Vzz_1e21_V_per_m2": 0.89, "asymmetry": 0.01, "isotope": "43Ca", "quadrupole_coupling_size_MHz": 0.877, "highest_NQR_line_MHz": 0.188}, "Sn": {"Vzz_1e21_V_per_m2": -3.92, "asymmetry": 0.44}, "S1": {"Vzz_1e21_V_per_m2": 13.1, "asymmetry": 0.14, "Vzz_axis": "towards a neighbouring Sn", "isotope": "33S", "quadrupole_coupling_size_MHz": 22.0, "highest_NQR_line_MHz": 11.0}, "S2": {"Vzz_1e21_V_per_m2": 15.3, "asymmetry": 0.09, "Vzz_axis": "along c (towards a neighbouring Sn)", "isotope": "33S", "quadrupole_coupling_size_MHz": 25.7, "highest_NQR_line_MHz": 12.9}, "S3": {"Vzz_1e21_V_per_m2": 13.6, "asymmetry": 0.07, "Vzz_axis": "towards a neighbouring Sn", "isotope": "33S", "quadrupole_coupling_size_MHz": 22.7, "highest_NQR_line_MHz": 11.4}}}, "ground_state": {"method": "r²SCAN+rVV10", "program": "dft", "energy_above_hull_meV_per_atom": 22, "magnetic_order": "none"}, "notes_on_the_results": {"notes": ["By Löwdin's projections, S1's p orbital along the axis of Vzz holds 1.38 electrons, and the two across it 1.73 each on average; S2's p orbital along the axis of Vzz holds 1.34 electrons, and the two across it 1.75 each on average; S3's p orbital along the axis of Vzz holds 1.37 electrons, and the two across it 1.73 each on average. These counts move charge from anions to cations, so they compare only between sites with like neighbours, and to about 0.03 electron. In our tests such counts followed large changes of a gradient, but not always those of about 10%.", "Where the asymmetry is near 1, Vzz's sign and axis say little."]}, "run_times": {"this_property": ["r²SCAN+rVV10 single point with electric field gradients (28 atoms, 60 k-points): 13 s on 16 vCPUs (AMD EPYC).", "r²SCAN+rVV10 single point (28 atoms, 60 k-points): 20 s on 16 vCPUs (AMD EPYC).", "Together these used 8.8 vCPU-minutes."]}}